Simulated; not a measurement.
{"formula": "Ni12IrPt3", "space_group": "P4/mmm", "property": "magnetocrystalline anisotropy and orbital moments", "method": {"name": "r²SCAN with spin–orbit coupling, in the projected form, by second variation, summed by tetrahedra, without the spins' canting", "program": "dft", "known_error": "On 20 ferromagnetic metals in our tests, given their measured structures and orders, it had the measured easy direction for 16 and the anisotropy constant within a factor of two for 10, but another order can reverse its sign. r²SCAN has no unique form for spins that can tilt. On 60 random magnets with small cells, in the DFT code but with smearing, older PAW data and coarser k-meshes, the spin–orbit part in its multicollinear form, which we trust less, differed from the projected form's by a median of 21%, and had the other sign for 6."}, "notes": ["The anisotropy field is 2K/M, the magnetic hardness is √(K/μ₀M²), and the bound on the energy product is for a coercivity as large as that field.", "With so heavy an element, second variation can be a third off a self-consistent result.", "The anisotropy is for 0 K, and includes the dipolar energy. We haven't tested the orbital moments against measurements.", "An element's sites are numbered as they come in the structure.", "The remaining notes are on the crystal's structure and ground state.", "The magnetic orders were compared without spin–orbit coupling, which is strong on Ir, and can change which is lowest.", "r²SCAN can give a metal moments that are too large, or that the real one lacks, and can choose the wrong order."], "values": {"anisotropy_constant_MJ_per_m3": 1.96, "anisotropy_energy_meV_per_magnetic_atom": 0.18, "easy_axis": "c", "direction_is_clear_of_the_k_point_error": true, "anisotropy_field_T": 6.6, "magnetic_hardness_parameter": 2.09, "bound_on_the_energy_product_kJ_per_m3": 113, "spin_magnetisation_T": 0.75, "orbital_moments_μB": {"spins along c": {"Ni1": 0.039, "Ni2": 0.016, "Ni3": 0.004, "Ni4": 0.064, "Ni5": 0.053, "Ir": 0.18, "Pt1": 0.111, "Pt2": 0.119}, "spins along a": {"Ni1": 0.065, "Ni2": 0.056, "Ni3": 0.05, "Ni4": 0.046, "Ni5": 0.033, "Ir": 0.181, "Pt1": 0.112, "Pt2": 0.117}}}, "structure": {"cell": {"a": 3.617, "c": 14.479}, "sites": [["Ni", "1a", 0, 0, 0], ["Ni", "1b", 0, 0, 0.5], ["Ni", "2g", 0, 0, 0.2481], ["Ni", "4i", 0, 0.5, 0.1227], ["Ni", "4i", 0, 0.5, 0.3745], ["Ir", "1c", 0.5, 0.5, 0], ["Pt", "1d", 0.5, 0.5, 0.5], ["Pt", "2h", 0.5, 0.5, 0.25]], "relaxed_in": "r²SCAN", "starting_structure": "a calculated one from the Alexandria database"}, "ground_state": {"method": "r²SCAN", "program": "dft", "energy_above_hull_meV_per_atom": 10, "magnetic_order": "ferromagnetic"}, "notes_on_the_results": {"notes": ["Spin–orbit coupling is added to the collinear state by second variation. In r²SCAN the spin moments within atomic spheres are Ni1 0.96, Ni2 0.90, Ni3 0.92, Ni4 0.95, Ni5 0.92, Ir 0.85, Pt1 0.36, Pt2 0.34 μB. The magnetic atoms are taken to be those of Ni1, Ni2, Ni3, Ni4, Ni5 and Ir.", "The easy axis is c. Spins at right angles to it, along a, cost 0.178 meV per magnetic atom more, so K = 1.96 MJ/m³, to within about 0.18 from the k-points and how they are summed. Within the plane, a is easier than [110] by 0.021 meV per magnetic atom.", "In meV per magnetic atom, the energy along a less that along c is made of +0.192 from spin–orbit coupling in second variation with smearing, −0.013 from removing the smearing and +0.000 from the dipolar fields between the atoms (without a sample's shape). Half the change in each element's spin–orbit energy is Ni −0.046, Ir +0.160, Pt +0.068. That splits what two elements cause together equally between them, and would add up to the first part if second order were exact.", "Orbital moments are means over a site's atoms, projected on orthogonalised (Löwdin) atomic orbitals, in second variation, and positive where parallel to the atom's spin.", "The dipolar part is summed over the spin density of the run without spin–orbit coupling. It leaves out each atom's field on itself, taking an atom to be all the points that lie nearest to it.", "In its projected form, r²SCAN sees the spin density only along the direction that is being tested, so a tilt of the spins away from that direction has no exchange field. Symmetry lets the spins cant when they lie along some of these directions. The projected form leaves out the energy of that canting, which can exceed the whole anisotropy, and reverse its sign.", "The finest k-mesh has 5,400 points. The directions' energies are summed on it by tetrahedra, which have no smearing but converge more slowly with the k-mesh. The density, the spin and orbital moments and the elements' shares have a Gaussian smearing of 0.1 eV. The PAW data and the cutoff, of 627 eV, are the defaults of the DFT code."]}, "run_times": {"this_property": ["r²SCAN single point (16 atoms, 200 k-points, spin-polarised): 39 s on 8 vCPUs (Intel Xeon).", "NumPy and SciPy, dipolar sum over the spin density: 8 s on 8 vCPUs (Intel Xeon).", "r²SCAN single point with force-theorem magnetic anisotropy, continued from the converged state, 2 runs (16 atoms, 200 k-points, spin-polarised): 6.1 min (1,600-point k-mesh for the non-self-consistent bands) and 14 min (5,400-point k-mesh for the non-self-consistent bands) on 8 vCPUs (Intel Xeon).", "Together these used 2.8 vCPU-hours."]}}